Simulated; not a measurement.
{"formula": "BaSr(O2)2", "space_group": "C2/m", "property": "surface energy and band edges", "of": {"face": "(0 0 1)", "terminations": ["O, with Ba at 0.24 Å beneath it as cut", "SrO2, with O at 2.45 Å beneath it as cut"]}, "method": {"name": "r²SCAN on a slab, with HSE06 for the band edges that are marked so", "program": "dft", "known_error": "In our tests on ten faces, ionisation energies were on average 0.4 eV off in HSE06 and 0.8 in r²SCAN, and up to 1.1 and 1.7 too low (MgO), and seven faces' affinities 0.3 and 0.4 eV off on average, and up to 0.9 and 1.2; the surface energy is untested."}, "notes": ["The band edges are the crystal's own, and leave out the face's states in the gap, which either side may hold.", "The cut breaks 11.5 Ba–O (2.76 to 2.82 Å) and 11.5 Sr–O (2.54 to 3.02 Å) bonds per nm², for the two new faces together.", "The slab's two sides differ, so its energy and stress are their means, and any pair of numbers is in the order of the terminations.", "The slab is bare and stoichiometric. A learned potential (PET-OMat) chose its cut and starting positions, from which r²SCAN relaxed it, with its middle held. A reconstruction may have been missed.", "The remaining notes are on the crystal's structure and ground state.", "The gap in r²SCAN is typically 20 to 30% too narrow, by our tests."], "structure": {"cell": {"a": 6.689, "b": 5.196, "c": 5.378, "beta": 91.02}, "sites": [["Ba", "2a", 0, 0, 0], ["Sr", "2d", 0, 0.5, 0.5], ["O", "4i", 0.1111, 0, 0.4974], ["O", "4i", 0.3957, 0, 0.044]], "relaxed_in": "r²SCAN", "starting_structure": "a calculated one from the Open Quantum Materials Database", "slab": {"atoms": 24, "thickness_A": 21.5, "surface_cell": {"a": 4.24, "b": 4.23, "gamma": 75.7}}}, "values": {"mean_surface_energy_J_per_m2": 0.5, "ionisation_energy_eV": [3.15, 3.64], "electron_affinity_eV": [-0.36, 0.14], "ionisation_energy_hse06_eV": [3.91, 4.4], "electron_affinity_hse06_eV": [-0.8, -0.31], "filled_surface_states_above_valence_top_eV": 0.55, "mean_tensile_surface_stress_averaged_over_directions_N_per_m": 1.8, "outer_atoms_move_out_from_slab_middle_A": [{"O": -0.47}, {"O": 0.15, "Sr": 0.2}]}, "ground_state": {"method": "r²SCAN", "program": "dft", "energy_above_hull_meV_per_atom": 37, "magnetic_order": "none"}, "notes_on_the_results": {"notes": ["The slab's lowest empty level lies 0.7 eV below the crystal's conduction band. It isn't counted as a state of the face, since it is bound by under 0.7 eV, if at all, and so probably spreads into the vacuum."]}, "run_times": {"this_property": ["The learned potential PET-OMat, first guess at the structure, which DFT may not use (6 atoms): 10 s on 4 vCPUs (AMD EPYC).", "The learned potential PET-OMat, screening and relaxations of candidate slabs, 3 runs (at most 128 atoms): from 65 s (1 face) to 10 min (14 faces) on 16 vCPUs (AMD EPYC), summing to 13 min.", "r²SCAN relaxation in a fixed cell, 6 runs (cell with vacuum): from 12 s (30 atoms, 9 k-points, 5 steps) to 18 s (24 atoms, 16 k-points, 7 steps) on 16 vCPUs (AMD EPYC), summing to 90 s.", "r²SCAN single point, 11 runs: from 6 s (6 atoms, 128 k-points) to 41 s (30 atoms, 16 k-points, cell with vacuum) on 4 vCPUs (AMD EPYC), summing to 3.2 min.", "r²SCAN single point, 2 runs (42 atoms, cell with vacuum): 15 s (12 k-points) and 19 s (16 k-points) on 16 vCPUs (AMD EPYC).", "r²SCAN single point with band energies, 3 runs (cell with vacuum): from 20 s (24 atoms, 25 k-points, bands at 34 k-points) to 49 s (42 atoms, 16 k-points, bands at 28 k-points) on 16 vCPUs (AMD EPYC), summing to 1.8 min.", "r²SCAN single point with band energies (6 atoms, 75 k-points, bands at 1 k-point): 5 s on 4 vCPUs (AMD EPYC).", "HSE06 single point with band energies (6 atoms, 75 k-points, bands at 5 k-points): 9 s on 16 vCPUs (AMD EPYC).", "HSE06 single point, 3 runs (cell with vacuum): from 15 s (18 atoms, 9 k-points) to 24 s (30 atoms, 9 k-points) on 16 vCPUs (AMD EPYC), summing to 60 s.", "Together these used 5.1 vCPU-hours.", "These runs were for 3 cuts of its faces together."]}}